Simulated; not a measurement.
{"formula": "Y2C3", "space_group": "I-43d", "property": "plasma frequency and Fermi velocity", "method": {"name": "r²SCAN", "program": "The DFT code and BoltzTraP2 26.3.1", "known_error": "In our tests on 28 metals, its plasma frequencies missed the measured ones by 13% in the median and were mostly too high, most of all in the magnets Fe and FeSn, at 1.7 and 2.6 times the measured."}, "notes": ["BoltzTraP2 interpolated the bands from 84 irreducible k-points. The sums over the Fermi surface are at 300 K, without spin–orbit coupling. The plasma frequency is Drude's, unscreened. All electrons are taken to have one mean free path λ, which isn't calculated. Correlations that make electrons heavier are left out."], "caution": "Some of these results are doubtful; see the notes after them.", "structure": {"cell": {"a": 8.243}, "sites": [["Y", "16c", 0.0501, 0.0501, 0.0501], ["C", "24d", 0.2944, 0, 0.25]], "relaxed_in": "r²SCAN", "starting_structure": "a calculated one from the Materials Project"}, "values": {"plasma_frequency_eV": 1.38, "rms_fermi_velocity_1e5_m_per_s": 1.98, "resistivity_times_mean_free_path_1e-16_ohm_m2": 55.0}, "ground_state": {"method": "r²SCAN", "program": "dft", "energy_above_hull_meV_per_atom": 70, "magnetic_order": "none"}, "notes_on_the_results": {"notes": ["In this method it has few carriers, whose number rests on a slight overlap of the bands, so these figures are only rough."]}, "run_times": {"this_property": ["r²SCAN single point with band energies (20 atoms, 6×6×6 k-mesh, bands at 20 k-points): 28 s on 4 vCPUs (Intel Xeon).", "r²SCAN single point with band energies, 4 runs (20 atoms, 6×6×6 k-mesh): from 11 s (bands at 35 k-points) to 47 s (bands at 320 k-points) on 16 vCPUs (AMD EPYC), summing to 1.9 min.", "BoltzTraP2, band interpolation and Boltzmann transport, 3 runs (20 atoms, 6 bands): from 2 s (20 irreducible k-points) to 4 s (84 irreducible k-points) on 4 vCPUs (AMD EPYC), summing to 9 s.", "Together these used 33 vCPU-minutes."]}}